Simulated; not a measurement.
{"formula": "Mg4CdS5", "space_group": "I-4m2", "property": "point defect", "of": {"defect": "In on Cd's site"}, "method": {"name": "HSE06 supercell at one k-point, with the atoms held where r²SCAN left them after a search in PBEsol, and corrected for its size", "program": "VASP 6.6.1, with our DFT code for the band gap and the permittivities, and pydefect 0.10.1 for the correction", "known_error": "Twenty donors' levels were 0.13 eV from measured ones on average, but the eight deeper than 0.1 eV were 0.3 off and the worst 1.2."}, "notes": ["Charges from +1 to −1 were calculated, in a supercell of 90 atoms whose images lie 12.1 Å apart. There, at one mean-value k-point, away from Γ, VASP relaxed eight defect structures with PBEsol, and then, with r²SCAN, the best at each charge that the defect held. A relaxation stops, often at its first step in the second functional, once it is predicted to gain under 4 meV more in the first or 8 meV in the second, and that gain is counted. One that runs out of steps may have up to 50 meV left. The size correction (after Kumagai and Oba) uses a static permittivity of 6.7 to 6.8 by axis.", "Only the nearest neighbours are listed, so longer bonds may be left out.", "The remaining notes are on the crystal's structure and ground state.", "The gap in r²SCAN is typically 20 to 30% too narrow, by our tests."], "caution": "Some of these results are doubtful; see the notes after them.", "structure": {"cell": {"a": 4.037, "c": 28.479}, "sites": [["Mg", "4e", 0, 0, 0.2009], ["Mg", "4e", 0, 0, 0.3974], ["Cd", "2a", 0, 0, 0], ["S", "2c", 0, 0.5, 0.25], ["S", "4f", 0, 0.5, 0.054], ["S", "4f", 0, 0.5, 0.6518]], "relaxed_in": "r²SCAN", "starting_structure": "a calculated one, made by putting other elements into a structure from the Materials Project or the Crystallography Open Database and relaxing it with the learned potential PET-OMat"}, "values": {"host_band_gap_eV": 3.74, "stable_charges": null, "transition_levels": [{"charges": "+1/0", "above_valence_band_eV": null, "below_conduction_band_eV": null}, {"charges": "0/-1", "above_valence_band_eV": null, "below_conduction_band_eV": null}]}, "ground_state": {"method": "r²SCAN", "program": "our DFT code", "energy_above_hull_meV_per_atom": 27, "magnetic_order": "none"}, "notes_on_the_results": {"notes": ["VASP then ran HSE06 on three of the defect's structures and on the perfect cell, with the atoms held. Those are the states that were stable in r²SCAN or might become so, and the hybrid hasn't tested any other charge. The valence-band top is the perfect cell's highest level, moved by r²SCAN's step from its k-point to the true top, and the gap of 3.7 eV is HSE06's by our DFT code.", "As the Fermi level rises through the gap, the defect's charge seems to go from +1 to 0, then −1. (+1/0) isn't settled: at a charge of 0, the study in r²SCAN, with self-interaction taken out, traps its electron, and the hybrid binds it less than that study does, and by under 0.6 eV if at all, on a structure from that study. Whatever that state's energy, the charges +1 and −1 cross 3.38 eV above the valence-band top and 0.36 eV below the conduction-band bottom, so the donor level is at least that deep. (0/−1) isn't settled: at a charge of 0, the study in r²SCAN, with self-interaction taken out, traps its electron, and the hybrid binds it less than that study does, and by under 0.6 eV if at all, on a structure from that study. The charge of −1 may not be stable at all, since the state at a charge of 0 may lie lower.", "Counting from the valence-band top, the study from r²SCAN's energies, in the same gap, has (+1/0) at 2.66 eV. That study's energy at a charge of 0 isn't plain r²SCAN's, whose self-interaction tends to spread a carrier. The trapped electron's energy is taken from its orbital, as calculated in the same structure without that carrier. Not all of that study's levels are settled.", "At a charge of +1, it has 4 S at 2.48 Å, where Cd had 4 S at 2.54 Å. At a charge of −1, it has 4 S at 2.79 to 2.92 Å and 1 Cd at 3.38 Å, where Cd had 4 S at 2.54 Å, and lies 0.7 Å off the site.", "With self-interaction taken out, the study in r²SCAN traps an electron 1.08 eV from the conduction-band bottom, at a charge of 0. Methods can differ by half an eV or more on such a carrier, even on one structure.", "These further numbers aren't settled. A state at a charge of 0 isn't counted, since a carrier is bound less than in r²SCAN with its self-interaction taken out. If it is counted, then by HSE06's own states, at +1, 0 and −1, (+1/0) lies 0.41 eV below the conduction-band bottom, and (0/−1) lies 0.31 eV below the conduction-band bottom.", "No starting structure put a second electron into the first one's distortion, so a state with two may lie lower than any here, which would deepen its level or add one.", "HSE06 often makes so wide a gap too narrow, by a few tenths of an eV or, in the widest, by over 2 eV, so levels may lie further from one edge or both than is given, and one just inside the true gap may be missed.", "The remaining notes are on the crystal's structure and ground state.", "Another structure of this formula, one from Alexandria in space group P3m1, lies 6 meV per atom below the crystal."]}, "run_times": {"this_property": ["Our DFT code, r²SCAN single point (10 atoms, 49 k-points): 7 s on 4 vCPUs (AMD EPYC).", "Our DFT code, HSE06 single point (10 atoms, 25 k-points): 17 s on 16 vCPUs (AMD EPYC).", "Our DFT code, r²SCAN single point with band energies (10 atoms, 81 k-points, bands at 4 k-points): 8 s on 4 vCPUs (AMD EPYC).", "Our DFT code, r²SCAN DFPT Γ-point phonons, permittivity and Born charges with their ground state (10 atoms, 49 k-points, further k-points of its own for the field's response): 24 s on 16 vCPUs (AMD EPYC).", "pydefect, finite-size charge corrections, 15 runs: 2 to 6 s each on 4 vCPUs (AMD EPYC), summing to 54 s.", "Its runs, timed or not, include those on the perfect crystal, and the semilocal search for the defect's structures."]}}